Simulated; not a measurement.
{"property": "adsorption energy", "adsorbate": "HBr", "adsorbate_name": "hydrogen bromide", "adsorbate_formula": "HBr", "surface": "Ir(111), with a quarter layer of O in fcc hollows (2×2)", "series": ["Adsorption of the hydrides of Ge, As, Se and Br on Ir(111), with a quarter layer of O in fcc hollows (2×2), changing the element", "Adsorption of the hydrogen halides on Ir(111), with a quarter layer of O in fcc hollows (2×2), changing the halogen", "Adsorption of HBr on metals with adsorbed O, changing the metal, with its usual cover of O"], "definition": "The energy of the slab with one adsorbate, less those of the relaxed clean slab and the free adsorbate, so that a negative one means binding. It has no zero-point, thermal or spin–orbit term.", "method": "Plane-wave PAW DFT, with a dipole correction and Gaussian smearing of 0.2 eV, extrapolated to none. r²SCAN+rVV10 relaxed the slabs at a cutoff of 570 eV with a shifted 2×2 mesh, and their energies are single points with a shifted 3×3 mesh. rev-vdW-DF2, vdW-DF2 and RPBE each relaxed the lowest structure and its references again, with no search of its own (so a looser form may be lower in it) and with the slab scaled to its own lattice, at 510 eV (570 for vdW-DF2). The free adsorbate is in a box, at Γ with 0.01 eV of smearing. The DFT code's cutoffs are the middle of a smooth edge, and its single points have its search for lower electronic states. The slab's runs have no spin.", "slab": "The slab was cut from the bulk crystal, with 4 atomic layers. The lowest 2 are held at the bulk's places. Its cell has 64 Ir and 4 O, and one adsorbate on one side, which is 0.98 per nm².", "search": "The learned potential PET-MAD with D3 and another learned potential proposed poses from 208 starts and 24 further moves. DFT took a few steps in 12 trials, and went on to relax 5. The search was for the whole molecule, and didn't look for its reactions, whose products may lie much lower. Starts were put in contact, so a barrier may lie between the gas and a structure here.", "known_errors": "This sort of face wasn't checked against measurements. On others r²SCAN+rVV10 mostly bound small adsorbates too strongly, with mean errors of 23% for atoms, radicals and CO on bare metals, 31% for other molecules there and 41% on bare conducting compounds. Against the RPA on its own structures, on Cu, Ru, Mo and TiN, r²SCAN+rVV10 bound molecules more strongly by 0.42 eV on average (44%, in 38 cases), and atoms and radicals by 0.45 eV (12%, in 17). rev-vdW-DF2 did so by 21% and 13%. In 70 random cases, two searches that were at least as thorough as this one differed by over 0.05 eV in five (by up to 1.2 eV, or about 50%), and in a sixth only one of them found a minimum with the molecule whole. So a lower structure is missed in a few per cent or more. In 25 cases, 1.3 to 2 times the area moved the energy by 0.02 eV on average (1%), and 0.19 at most. On ten metallic faces two more held layers moved CO's and O's energies by 0.06 eV on average (2%), and by 0.13 at most. ", "adsorption_energy_eV": {"r²SCAN+rVV10": -0.76, "rev-vdW-DF2": null, "vdW-DF2": -0.36, "RPBE": -0.03}, "why_null": {"rev-vdW-DF2": "It didn't keep this form in that functional. It is split into Br (bonded to the surface's Ir) and H (bonded to the surface's O). Within the adsorbate 1 Br–H bond opened. Within the slab 1 Ir–O bond opened."}, "agreement": "The 3 functionals agree on the sign. They span 0.73 eV, or 96% of r²SCAN+rVV10's value.", "lower_product_from_another_start": {"about": "So in r²SCAN+rVV10 the whole adsorbate is at best metastable. The barrier to this wasn't calculated and may be high, and other products may lie lower.", "binding": "It is split into Br (bonded to the surface's Ir) and H (bonded to the surface's O). Within the adsorbate 1 Br–H bond opened. Within the slab 1 Ir–O bond opened.", "energy_from_the_same_zero_eV": {"r²SCAN+rVV10": -1.44, "rev-vdW-DF2": -1.28, "vdW-DF2": -0.9, "RPBE": -0.68}}, "in_r²SCAN+rVV10": {"geometry": {"about": "A bond here is a distance within 0.4 Å of the sum of two covalent radii, or 0.3 Å with H.", "binding": "Its Br is bonded to 1 Ir of the surface. It donates 1 hydrogen bond.", "bonds_to_the_surface": {"adsorbate Br to surface Ir": {"ang": [2.62], "bond_index_ICOBI": [0.27]}}, "hydrogen_bonds_ang": [{"adsorbate Br–H···O": 1.93}], "height_of_its_lowest_Br_over_the_outermost_O_ang": 1.39, "its_most_changed_bonds_free_and_adsorbed_ang": {"Br–H": [[1.418, 1.456]]}, "largest_move_in_the_slab_but_for_H_ang": {"Ir": 0.07}, "shortest_distance_to_its_periodic_images_ang": 9.61}, "parts_of_the_energy_eV": {"straining_the_slab": 0.08, "straining_the_adsorbate": 0.02, "joining_the_two_in_those_shapes": -0.86}, "rVV10's_term_within_the_whole_eV": -0.27, "bader_charges_e": {"net_on_the_adsorbate's_atoms": 0.19, "at_its_closest_bonds_before_and_after": {"adsorbate Br": [-0.13, -0.06], "surface Ir": [-0.06, 0.0]}}, "dipole_of_the_free_adsorbate_debye": 0.83, "work_function_clean_and_covered_eV": [5.76, 5.22], "d_band_centre_of_the_clean_site_from_the_fermi_level_eV": {"Ir": -2.27}, "vibrations": {"about": "Harmonic and unscaled. The slab is fixed but for atoms bonded to the adsorbate (unless 6.5 or more times as heavy as their partner), so some modes are partly the slab's. The zero-point change is with all of it fixed. The adsorbed list has only modes with over 12% of their kinetic energy on the adsorbate. Modes against the surface are rough, and those under 100 cm⁻¹ aren't listed.", "free_per_cm": [2640], "adsorbed_per_cm": [2225, 554, 379, 140, 100], "change_of_zero_point_energy_on_adsorption_eV": 0.05}, "structure": {"about": "In Å, from the slab's nearest atom, with z along the outward normal.", "cell_ang": [[10.844, 0.0, 0.0], [-5.422, 9.391, 0.0], [0.0, 0.0, 25.0]], "adsorbate": ["Br 0.00 2.90 1.36", "H -0.01 1.44 1.29"], "nearest_atoms_of_the_slab": ["O 0.00 0.00 0.00", "Ir 0.00 3.09 -1.25", "Ir -1.42 0.76 -1.27", "Ir 1.42 0.76 -1.27", "O -2.71 4.65 -0.04", "O 2.71 4.66 -0.04", "Ir -2.73 3.02 -1.25", "Ir 2.73 3.03 -1.25", "Ir -1.30 5.49 -1.24", "Ir 1.30 5.49 -1.25"]}}, "as_the_other_functionals_relaxed_it": {"vdW-DF2": {"lattice_longer_by_percent": 4.0, "binding": "Its Br is near enough to the surface's Ir for a long or partial bond.", "distance_from_its_Br_to_Ir_ang": 3.09}, "RPBE": {"lattice_longer_by_percent": 1.4, "binding": "Its Br is bonded to 1 Ir of the surface.", "bond_from_its_Br_to_Ir_ang": 2.85}}, "orbital_levels_from_the_vacuum_eV": {"about": "An empty level within 1.2 eV of the vacuum is left out.", "r²SCAN+rVV10": {"free_adsorbate": {"highest_filled": -7.74}}}, "runs_below": "They are those on the slab with its adsorbate, and any that ran out of memory. The references' had like inputs, and are left out with their warnings. The first steps were stopped after six on purpose, which the DFT code can call a failure.", "run_times": ["relaxations with a learned potential, and not DFT (70 atoms): 11 s on one shared H100.", "search for poses with the learned potential PET-MAD-S 1.6.0 and D3 (70 atoms): 791 s on 16 vCPUs (AMD EPYC).", "r²SCAN+rVV10 first steps from several poses in the DFT code, 4 runs (70 atoms): 330 to 1,451 s each on 8 vCPUs (AMD EPYC, Intel Xeon).", "r²SCAN+rVV10 relaxation, 3 runs (70 atoms): 120 to 214 s each on 8 vCPUs (AMD EPYC, Intel Xeon).", "r²SCAN+rVV10 forces at displaced structures, for vibrations, in the DFT code (70 atoms): 3,473 s on 8 vCPUs (Intel Xeon).", "r²SCAN+rVV10 single point, 2 runs (70 atoms): 281 to 1,557 s each on 8 vCPUs (AMD EPYC, Intel Xeon).", "rev-vdW-DF2 relaxation, 2 runs (70 atoms): 118 to 298 s each on 8 vCPUs (AMD EPYC).", "rev-vdW-DF2 single point, 2 runs (70 atoms): 87 to 130 s each on 8 vCPUs (AMD EPYC).", "vdW-DF2 relaxation, 2 runs (70 atoms): 253 to 611 s each on 8 vCPUs (Intel Xeon).", "vdW-DF2 single point, 2 runs (70 atoms): 190 to 339 s each on 8 vCPUs (Intel Xeon).", "RPBE relaxation, 2 runs (70 atoms): 141 to 313 s each on 8 vCPUs (AMD EPYC, Intel Xeon).", "RPBE single point, 2 runs (70 atoms): 79 to 210 s each on 8 vCPUs (AMD EPYC, Intel Xeon)."]}